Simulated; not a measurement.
{"formula": "Mg", "space_group": "I4/mmm", "property": "surface energy and work function", "of": {"face": "(1 0 0)", "termination": "Mg, with Mg at 1.81 Å beneath it as cut"}, "method": {"name": "r²SCAN on a slab", "program": "dft", "known_error": "In our r²SCAN tests, work functions were 0.2 eV too low on average and up to 0.7 (37 faces of 16 crystals), and five elements' mean surface energies within 21% of measurement; compounds' are untested."}, "notes": ["The surface stress is rough: in our test on one face of a metal, it went from 0.8 to 1.9 N/m with the mesh and the thickness.", "The cut breaks 48.1 Mg–Mg (3.08 to 3.61 Å) bonds per nm², for the two new faces together.", "The slab is bare and stoichiometric. A learned potential (PET-OMat) chose its cut and starting positions, from which r²SCAN relaxed it. A reconstruction may have been missed, and no other thickness was tried.", "The remaining notes are on the crystal's structure and ground state.", "A real form can lie above another if it is made at high pressure or temperature. DFT can also misrank two forms, as r²SCAN puts rutile above anatase, and hcp Co above bcc."], "structure": {"cell": {"a": 3.614, "c": 3.448}, "sites": [["Mg", "2a", 0, 0, 0]], "relaxed_in": "r²SCAN", "starting_structure": "a calculated one from the Materials Project", "slab": {"atoms": 9, "thickness_A": 16.3, "surface_cell": {"a": 3.45, "b": 3.61, "gamma": 90.0}}}, "values": {"surface_energy_J_per_m2": 0.79, "work_function_eV": 3.5, "tensile_surface_stress_averaged_over_directions_N_per_m": 1.2, "outer_atoms_move_out_from_slab_middle_A": {"Mg": 0.01}}, "measured": ["Measured on Mg (P63/mmc): mean surface energy 0.79 J/m².", "Measured on Mg (P63/mmc): work function 3.61 eV (contact potential difference).", "Measured on Mg (phase not stated): work function 3.66 eV (polycrystal or average over low-index faces).", "Measured on Mg (phase not stated): work function 3.66 eV (polycrystal, not well substantiated, photoelectric)."], "ground_state": {"method": "r²SCAN", "program": "dft", "energy_above_hull_meV_per_atom": 27, "magnetic_order": "none"}, "notes_on_the_results": {"notes": ["Another cut of this face gives 0.8 J/m².", "The remaining notes are on the crystal's structure and ground state.", "Another structure of this formula, a measured one (COD 9012001) in space group P6_3/mmc, lies 27 meV per atom below the crystal."]}, "run_times": {"this_property": ["The learned potential PET-OMat, first guess at the structure, which DFT may not use (1 atom): 8 s on 4 vCPUs (Intel Xeon).", "The learned potential PET-OMat, screening and relaxations of candidate slabs, 3 runs (at most 112 atoms): from 13 s (1 face) to 61 s (12 faces) on 16 vCPUs, summing to 91 s.", "r²SCAN relaxation in a fixed cell (6 atoms, 144 k-points, cell with vacuum, 3 steps): 16 s on 4 vCPUs (Intel Xeon).", "r²SCAN relaxation in a fixed cell, 3 runs (cell with vacuum): from 7 s (9 atoms, 110 k-points, 3 steps) to 12 s (18 atoms, 55 k-points, 3 steps) on 16 vCPUs (Intel Xeon), summing to 27 s.", "r²SCAN single point, 7 runs: from 14 s (1 atom, 8,424 k-points) to 43 s (2 atoms, 4,608 k-points) on 4 vCPUs (Intel Xeon), summing to 2.8 min.", "r²SCAN single point (18 atoms, 128 k-points, cell with vacuum): 22 s on 16 vCPUs (Intel Xeon).", "Together these used 50 vCPU-minutes.", "These runs were for 4 cuts of its faces together."]}}